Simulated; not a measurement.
{"formula": "SrIrPt", "space_group": "Imma", "property": "magnetic moments under pressure", "method": {"name": "r²SCAN, from cells of slightly less and more volume with the shape and atoms relaxed, at 0 K", "program": "dft", "known_error": "In our tests of r²SCAN on three strongly magnetic metals, the net moment's fall with pressure was within 12% of the measured one in two of them, but three times too small in YFe₂, and in 29 crystals whose d ln m/d ln V was 1 or more, another meta-GGA found no magnetic order in half, and typically differed by a factor of two in the rest."}, "notes": ["The values leave out spin–orbit coupling."], "caution": "The crystal's structure or ground state is in some doubt; see the notes after the results.", "values": {"log_moment_slope_with_log_volume": 5.23, "hydrostatic_bulk_modulus_GPa": 146}, "structure": {"cell": {"a": 5.369, "b": 5.525, "c": 7.844}, "sites": [["Sr", "4e", 0, 0.25, 0.6229], ["Ir", "4c", 0.25, 0.25, 0.25], ["Pt", "4a", 0, 0, 0]], "relaxed_in": "r²SCAN", "starting_structure": "a calculated one from the Alexandria database"}, "ground_state": {"method": "r²SCAN", "program": "dft", "energy_above_hull_meV_per_atom": 23, "magnetic_order": "ferromagnetic", "kind_of_order_is_decided_in_this_method": false}, "notes_on_the_results": {"notes": ["With 2% less and more volume (steps of 0.02 in ln V), and the shape and atoms relaxed, in the same magnetic order, the pressure changes by +3.06 and −2.77 GPa, which is a bulk modulus of 146 GPa. Each 1% of volume changes a by 0.25%, b by 0.38% and c by 0.36%.", "The integral of the spin density's size, which is 0.06 μB per atom, changes by −10.99% when squeezed and by +9.92% when stretched, so d ln m/d ln V is 5.23. The net moment changes by −0.015 and +0.013 μB per formula unit.", "The remaining notes are on the crystal's structure and ground state.", "The magnetic order is undecided, since the lowest states are too close to rank with confidence. DFT often gives a metal weak moments that the real one lacks, so this one's may not be real.", "The moments vanish in a run with spin–orbit coupling, so the magnetic order that is given may exist only without it."]}, "run_times": {"this_property": ["r²SCAN relaxation in a fixed cell, 6 runs (6 atoms, 9×9×9 k-mesh, spin-polarised): from 13 s (1 step) to 19 s (2 steps) on 16 vCPUs (AMD EPYC), summing to 97 s."]}}